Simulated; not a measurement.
{"formula": "K2Pt(NO2)4Br2", "space_group": "P2_1/c", "property": "orbital make-up of the electronic states", "method": {"name": "r²SCAN, with Löwdin's projections of the states", "program": "our DFT code", "known_error": "In our tests on 61 crystals, our DFT code and VASP agreed within 0.05 eV on a centre and 1 point on a share nine times in ten, but another choice of orbitals often changes a share by 10 to 60% of itself, and typically moves a centre by 0.1 eV, or by 0.3 for an early metal's d and 0.7 for a metal's p."}, "notes": ["Our DFT code projects the states on free atoms' orbitals, made orthogonal by Löwdin's method, and our own script averages over energy, so counts and shares are approximate.", "A shell's centre is the mean energy of the middle 80% of its filled states, over all its element's atoms, and its marks are the means around their 10% and 90% points. Its count includes its share of the bonds, so a formally empty shell has one too.", "Energies are from the valence-band top, and states are counted down to −12 eV, or −17 for K 3p. A shell may have gaps between its marks, so its centre is a mean and needn't be a level. Weight in a distant band can pull a mark far out, and the centre too.", "The shares of the highest filled and the lowest empty state are means over any states that are degenerate with them. Those within 0.3 eV can differ, since a flatter band nearby can outweigh that state.", "The rest of the states lies in shells that aren't named, such as most elements' outer s, or in no orbital, as between the atoms. Most metals' empty p shells aren't projected on, so their neighbours' counts and shares take in part of that weight.", "These states are calculated without spin–orbit coupling, which would split Br 4p and Pt 5d.", "The remaining notes are on the crystal's structure and ground state.", "In our tests on compounds of Rh, Ir, Pd, Pt or Au with oxygen or a halogen, the gap in r²SCAN was typically 30 to 50% narrower than HSE06's, which may itself be too wide."], "caution": "Some of these results are doubtful; see the notes after them.", "values": {"filled_shells": {"K 3p": {"electrons_per_atom": 6.0, "centre_eV": -11.54, "lower_mark_eV": -11.8, "upper_mark_eV": -11.1}, "Pt 5d": {"electrons_per_atom": 8.3, "centre_eV": -3.42, "lower_mark_eV": -7.3, "upper_mark_eV": -1.4}, "N 2p": {"electrons_per_atom": 2.5, "centre_eV": -7.56, "lower_mark_eV": -10.3, "upper_mark_eV": -5.1}, "Br 4p": {"electrons_per_atom": 5.4, "centre_eV": -1.27, "lower_mark_eV": -3.8, "upper_mark_eV": -0.3}, "O 2p": {"electrons_per_atom": 4.4, "centre_eV": -3.69, "lower_mark_eV": -8.4, "upper_mark_eV": -0.7}}, "shares_within_0.3_eV_of_the_valence_band_top_percent": {"O 2p": 44, "Br 4p": 36, "N 2p": 9, "Pt 5d": 4, "the rest": 8}, "shares_within_0.3_eV_of_the_conduction_band_bottom_percent": {"Br 4p": 42, "Pt 5d": 32, "O 2p": 8, "N 2p": 7, "the rest": 11}, "shares_of_the_highest_filled_state_percent": {"Br 4p": 55, "O 2p": 29, "Pt 5d": 6, "N 2p": 5, "the rest": 4}, "shares_of_the_lowest_empty_state_percent": {"Br 4p": 41, "Pt 5d": 35, "N 2p": 5, "O 2p": 5, "the rest": 15}}, "structure": {"cell": {"a": 7.34, "b": 9.383, "c": 9.502, "beta": 118.53}, "sites": [["K", "4e", 0.322, 0.0365, 0.654], ["Pt", "2a", 0, 0, 0], ["N", "4e", 0.1161, 0.0332, 0.2466], ["N", "4e", 0.1517, 0.6965, 0.5339], ["Br", "4e", 0.2996, 0.1275, 0.0055], ["O", "4e", 0.0045, 0.5737, 0.2071], ["O", "4e", 0.055, 0.7051, 0.9451], ["O", "4e", 0.3, 0.0131, 0.3392], ["O", "4e", 0.331, 0.7102, 0.64]], "relaxed_in": "r²SCAN", "starting_structure": "a calculated one from the Materials Cloud three-dimensional crystals database, as copied in the data set Massive Atomic Diversity"}, "ground_state": {"method": "r²SCAN", "program": "our DFT code", "energy_above_hull_meV_per_atom": 21, "magnetic_order": "none"}, "notes_on_the_results": {"notes": ["What a shell has below the lowest energy that is counted, as in the 2s bands of N, O and F, is left out, so its count can be short. That limit may run through a band here, so the marks and centres of N 2p may depend on it.", "The highest energy at which K 3p holds most of the states is −11.47 eV, and the next band begins 0.05 eV above that."]}, "run_times": {"this_property": ["Our DFT code, r²SCAN single point with density of states (34 atoms, 36 k-points, 336-point k-mesh for the density of states): 92 s on 16 vCPUs (AMD EPYC)."]}}